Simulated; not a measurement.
{"formula": "Sr2GdSbO6", "space_group": "P2_1/c", "property": "lattice thermal conductivity", "of": {"temperature_K": 600}, "method": {"name": "the phonons' Boltzmann equation with three-phonon, four-phonon and isotope scattering but none by spins, and wave-like tunnelling between branches, on forces from r²SCAN", "program": "The DFT code, phono3py 4.13 and FourPhonon 1.3, with our own scripts for the force constants", "known_error": "In our test of r²SCAN near 300 K on 7 crystals with such strongly damped phonons, it was typically a factor of 1.4 from the measured value, and mostly too low. None of those was a metal or a magnet, or held hydrogen."}, "notes": ["The crystal is taken as perfectly ordered, and any mixing of its elements on one kind of site, as in a solid solution, would usually lower the conductivity, and greatly if their masses differ widely.", "The conductivity is a mean over directions, for the perfect lattice as it is at 0 K, whether or not that survives to this temperature.", "The force constants were fitted to the forces in 70 randomly displaced supercells, with Born charges found by perturbation theory with PBEsol, on the crystal as relaxed in that.", "The forces are those of the antiferromagnetic state that was calculated, at 0 K. Heat that the spins carry is left out, and so is their scattering of phonons. That scattering would lower the lattice's part, above all where the spins are disordered. In our test at 300 K, MnF₂, MnO and MnTe, and NiO and Fe₂O₃ with a U, came out at 0.7 to 1.4 times their measured conductivities, but Cr₂O₃ at 3.4 times.", "The strongest bonds set the cubic forces' share, which says little of a loosely held atom.", "The carriers' medians are weighted by the heat that each mode carries, and that of the free path needn't be the product of the other two. These medians follow whichever modes still carry the heat, so more scattering can raise them.", "Branches are counted from the lowest at each wavevector.", "The phonons' mesh has 315 wavevectors, and a listed mode's share of the heat is that of all its equivalent wavevectors together. The modes nearest Γ also stand for the longer waves that the mesh misses, so their shares, and those of the lowest frequencies, depend on the mesh. The four-phonon rates are sampled at random, so the lifetime and share of a mode that is scattered mostly that way can be far off.", "Tunnelling between branches is in the conductivity, and is left out of the shares of the heat and of the medians.", "The heat capacity and the diffusivity too are the vibrations' alone.", "Wavevectors q are in the reciprocal axes of the conventional cell.", "The values leave out spin–orbit coupling.", "The remaining notes are on the crystal's structure and ground state.", "The gap in r²SCAN is typically 20 to 30% too narrow, by our tests.", "r²SCAN can choose the wrong magnetic order, or give one to a crystal that really has none."], "caution": "Some of these results are doubtful; see the notes after them.", "structure": {"cell": {"a": 5.841, "b": 5.915, "c": 10.124, "beta": 124.95}, "sites": [["Sr", "4e", 0.2594, 0.0367, 0.7504], ["Gd", "2a", 0, 0, 0], ["Sb", "2d", 0.5, 0, 0.5], ["O", "4e", 0.1863, 0.0241, 0.2674], ["O", "4e", 0.27, 0.6962, 0.0414], ["O", "4e", 0.3525, 0.2275, 0.0449]], "relaxed_in": "r²SCAN", "starting_structure": "a calculated one from the Open Quantum Materials Database"}, "values": {"conductivity_W_per_m_K": 1.8, "conductivity_by_axis_W_per_m_K": {"a": 1.8, "b": 1.8, "c": 1.7}, "principal_conductivities_W_per_m_K": [1.7, 1.8, 1.9], "isotopically_pure_conductivity_W_per_m_K": 1.8, "conductivity_in_100_nm_grains_W_per_m_K": 1.6, "conductivity_by_axis_within_one_100_nm_grain_W_per_m_K": {"a": 1.6, "b": 1.5, "c": 1.5}, "frequency_below_which_heat_is_carried_in_100_nm_grains_cm-1": {"50%": 65, "90%": 224}, "percent_of_heat_by_the_lowest_three_branches_in_100_nm_grains": 63, "lattice_thermal_diffusivity_mm2_per_s": 0.66, "isochoric_heat_capacity_MJ_per_m3_K": 2.73, "heat_carriers": {"median_free_path_nm": 13, "median_speed_km_per_s": 2.9, "median_lifetime_ps": 3.9, "percent_of_heat_capacity_that_carries_half_the_heat": 0.41}, "frequency_below_which_heat_is_carried_cm-1": {"50%": 56, "90%": 196}, "percent_of_heat_by_frequency_cm-1": {"0 to 50": 42, "50 to 100": 32, "100 to 150": 11, "150 to 200": 5, "200 to 250": 2, "250 to 300": 1, "300 to 350": 1, "350 to 400": 1, "over 400": 5}, "percent_of_heat_by_branch": {"1": 23, "2": 22, "3": 25, "4": 2, "5": 2, "6": 1, "7 to 60": 27}, "modes_that_carry_the_most_heat": [{"branch": 3, "at": "q = (1/9, 0, 0)", "equivalent_wavevectors": 2, "frequency_cm-1": 45, "speed_km_per_s": 5.5, "lifetime_ps": 10, "percent_of_heat": 4.1}, {"branch": 3, "at": "q = (0, 0, 1/5)", "equivalent_wavevectors": 2, "frequency_cm-1": 50, "speed_km_per_s": 6.0, "lifetime_ps": 6.8, "percent_of_heat": 3.2}, {"branch": 3, "at": "q = (1/9, 1/7, −1/5)", "equivalent_wavevectors": 4, "frequency_cm-1": 65, "speed_km_per_s": 5.5, "lifetime_ps": 4.4, "percent_of_heat": 3.1}, {"branch": 3, "at": "q = (1/9, 0, −1/5)", "equivalent_wavevectors": 2, "frequency_cm-1": 43, "speed_km_per_s": 5.7, "lifetime_ps": 7.8, "percent_of_heat": 3.1}, {"branch": 3, "at": "q = (0, 1/7, 1/5)", "equivalent_wavevectors": 4, "frequency_cm-1": 68, "speed_km_per_s": 5.6, "lifetime_ps": 4.2, "percent_of_heat": 3.0}, {"branch": 3, "at": "q = (0, 1/7, 0)", "equivalent_wavevectors": 2, "frequency_cm-1": 47, "speed_km_per_s": 5.5, "lifetime_ps": 6.6, "percent_of_heat": 3.0}, {"branch": 3, "at": "q = (1/9, 1/7, 0)", "equivalent_wavevectors": 4, "frequency_cm-1": 69, "speed_km_per_s": 5.6, "lifetime_ps": 3.7, "percent_of_heat": 2.7}, {"branch": 2, "at": "q = (0, 1/7, 0)", "equivalent_wavevectors": 2, "frequency_cm-1": 29, "speed_km_per_s": 3.5, "lifetime_ps": 14, "percent_of_heat": 2.5}], "heat_capacity_weighted_anharmonic_linewidth_percent_of_frequency": 6.1, "cubic_forces_at_classical_thermal_displacements_percent_of_harmonic": 20, "four_phonon_percent_of_heat_carrying_phonons_scattering": 16, "tunnelling_percent_of_conductivity": 30}, "ground_state": {"method": "r²SCAN", "program": "dft", "energy_above_hull_meV_per_atom": 0, "magnetic_order": "antiferromagnetic", "kind_of_order_is_decided_in_this_method": false}, "notes_on_the_results": {"notes": ["The direction of the lowest principal value lies 20° from c.", "The conductivity would be 15% higher without four-phonon scattering, and unchanged in the relaxation-time approximation.", "Our own correction for the longest sound waves, which phono3py's mesh samples poorly, gives 13% of the conductivity.", "The grains' walls are taken to scatter every phonon. The conductivity in grains includes 0.54 W/(m K) of tunnelling, which was calculated again with the walls' scattering added to the modes' widths. The values by axis within one grain include tunnelling.", "Tunnelling isn't calculated again for the mean values without four-phonon scattering and with one isotope of each element, but is held at 0.54 W/(m K).", "By the fitted force constants, the lowest optical mode at Γ is 86 cm⁻¹, with 39% of its kinetic energy on Sr, 38% on Gd, 12% on O and 12% on Sb; and the lowest mode of the waves that double the cell, at q = (0, 0, 1/2), is 58 cm⁻¹, moving the atoms mostly along a, with 34% of its kinetic energy on Sr, 33% on Gd, 17% on Sb and 16% on O. A mode can be low because its atoms are heavy, so these shares needn't show which atom is held most loosely.", "At 600 K its phonons are strongly damped. Heat then also shifts their frequencies, which is left out, and can change the value by a third or more.", "A separate calculation of its harmonic spectrum, by frozen waves, found no imaginary mode at its own wavevectors.", "The remaining notes are on the crystal's structure and ground state.", "Learned potentials relaxed some other structures of this formula and put them higher, and DFT didn't calculate them, so one may still be lower.", "The magnetic order is undecided, since the lowest states are too close to rank with confidence.", "The gap depends on the order: in r²SCAN and on the same k-points, another state, with a net moment of 7.0 μB per formula unit, has a gap that is 0.17 eV narrower."]}, "run_times": {"this_property": ["Drawing of randomly displaced supercells: 2 s on 4 vCPUs (AMD EPYC).", "r²SCAN single point, 74 runs (spin-polarised): from 11 s (60 atoms, 4 k-points) to 70 s (100 atoms, 2×2×2 k-mesh) on 16 vCPUs (AMD EPYC), summing to 34 min.", "PBEsol single point (20 atoms, 36 k-points, spin-polarised): 19 s on 4 vCPUs (AMD EPYC).", "PBEsol single point (20 atoms, 150 k-points, spin-polarised): 22 s on 16 vCPUs (AMD EPYC).", "PBEsol relaxation (20 atoms, 36 k-points, spin-polarised, 5 steps): 13 s on 16 vCPUs (AMD EPYC).", "PBEsol single point with band energies, 2 runs (20 atoms, 150 k-points, spin-polarised): 27 s (bands at 60 k-points) and 31 s (bands at 147 k-points) on 16 vCPUs (AMD EPYC).", "PBEsol DFPT permittivity and Born charges with their ground state (20 atoms, 36 k-points, further k-points of its own for the field's response, spin-polarised): 59 s on 16 vCPUs (AMD EPYC).", "phono3py and FourPhonon, phonon Boltzmann transport with three-phonon scattering and randomly sampled four-phonon processes, after a fit of force constants to given forces (20 atoms, 315 three-phonon q-points): 5.7 min on 16 vCPUs (AMD EPYC).", "Together these used 11 vCPU-hours."]}}